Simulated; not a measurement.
{"formula": "Ta2C", "space_group": "P-3m1", "property": "surface energy and work function", "of": {"face": "(0 1 -1 1)", "termination": "Ta, with C at 0.19 Å beneath it as cut"}, "method": {"name": "r²SCAN on a slab", "program": "dft", "known_error": "In our r²SCAN tests, work functions were 0.2 eV too low on average and up to 0.7 (37 faces of 16 crystals), and five elements' mean surface energies within 21% of measurement; compounds' are untested."}, "notes": ["The surface stress is rough: in our test on one face of a metal, it went from 0.8 to 1.9 N/m with the mesh and the thickness.", "The cut breaks 40.0 Ta–Ta (3.03 to 3.11 Å) and 11.4 Ta–C (2.19 Å) bonds per nm², for the two new faces together.", "The slab is bare and stoichiometric. A learned potential (PET-OMat) chose its cut and starting positions, from which r²SCAN relaxed it. A reconstruction may have been missed, and no other thickness was tried.", "The values leave out spin–orbit coupling."], "caution": "The crystal's structure or ground state is in some doubt; see the notes after the results.", "structure": {"cell": {"a": 3.11, "c": 4.943}, "sites": [["Ta", "2d", "1/3", "2/3", 0.2534], ["C", "1a", 0, 0, 0]], "relaxed_in": "r²SCAN", "starting_structure": "a measured one from the Crystallography Open Database", "slab": {"atoms": 21, "thickness_A": 16.6, "surface_cell": {"a": 3.11, "b": 5.84, "gamma": 105.4}}}, "values": {"surface_energy_J_per_m2": 2.68, "work_function_eV": 4.46, "tensile_surface_stress_averaged_over_directions_N_per_m": 3.3, "outer_atoms_move_out_from_slab_middle_A": {"Ta": -0.13}}, "ground_state": {"method": "r²SCAN", "program": "dft", "energy_above_hull_meV_per_atom": 0, "magnetic_order": "none"}, "notes_on_the_results": {"notes": ["The remaining notes are on the crystal's structure and ground state.", "Learned potentials relaxed some other structures of this formula and put them higher, and DFT didn't calculate them, so one may still be lower."]}, "run_times": {"this_property": ["The learned potential PET-OMat, screening and relaxations of candidate slabs, 3 runs (at most 112 atoms): from 17 s (1 face) to 69 s (12 faces) on 16 vCPUs (Intel Xeon), summing to 1.9 min.", "r²SCAN relaxation in a fixed cell (9 atoms, 144 k-points, cell with vacuum, 4 steps): 15 s on 4 vCPUs (AMD EPYC).", "r²SCAN relaxation in a fixed cell, 2 runs (cell with vacuum): 2.0 min (18 atoms, 96 k-points, 6 steps) and 2.2 min (21 atoms, 84 k-points, 5 steps) on 16 vCPUs.", "r²SCAN single point, 4 runs: from 4 s (3 atoms, 4,536 k-points) to 24 s (3 atoms, 4,950 k-points) on 4 vCPUs (AMD EPYC), summing to 58 s.", "r²SCAN single point, 2 runs (cell with vacuum): 21 s (21 atoms, 180 k-points) and 27 s (18 atoms, 198 k-points) on 16 vCPUs (AMD EPYC).", "Together these used 1.9 vCPU-hours.", "These runs were for 3 cuts of its faces together."]}}